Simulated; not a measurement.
{"material": "amorphous Zr₆₁Nb₂₀Hf₁₉ oxide", "family": "optical oxide films and glasses", "design": {"base": "Zr", "second": "Nb", "second_percent": 20, "third": "Hf", "third_percent": 19, "fourth": null, "fourth_percent": 0}, "nominal_atomic_percent": {"Hf": 6.13, "Nb": 6.45, "O": 67.74, "Zr": 19.68}, "method": "The learned potential PET-MAD-S 1.6 cooled 6 melts of about 98 atoms (starting temperature 3600 to 4100 K) at 79 to 90 K/ps, with its pressure corrected to DFT's, to 45% of their starting temperature, and then to 300 K in a few ps. r²SCAN+rVV10 then relaxed each glass's atoms and volume at 0 K. Springs kept the hot anions from pairing. So fast a quench leaves more disorder than a real glass has, and the composition may really crystallise or unmix. VASP then calculated the cells in r²SCAN+rVV10 at one k-point, without spin. A cell counts as relaxed if no force is over 0.15 eV/Å. A learned potential proposes how the ions follow a strain or a field, and directions in which it slides are pinned. That can leave one cell's modulus a fifth too high. The moduli are Voigt's averages, an upper bound. Neighbours are counted within 1.32 times the cation's usual distance to its three nearest anions, and their means are over the cations. The mean bond length averages each kind of bond's median. The formation energy is from the elements' crystals and molecules, whose runs had their own cutoff and k-meshes, with no correction. The electrons' responses are plain r²SCAN's. The spectrum is of independent electrons on a finer mesh, with the empty bands raised by HSE06's shift. Tauc's line is fitted where α is 30,000 to 200,000 per cm, and no gap is given where it ends well below the cells' lowest transitions. The index is at 633 nm, from ε∞ in a finite field, with that spectrum's dispersion.", "check_against_measurements": {"summary": "Against measurements on dense films and bulk glasses of oxides and oxynitrides, this method's mean error, and its root-mean-square error in a change, were: density 1% low and 5% (45 cases); Young's modulus 18% low and 21% (29 cases); index 1% high and 3% (34 cases); dielectric constant κ 3% low and 37% (76 cases); Tauc gap 13% low and 23% (31 cases, and 1 with no value). Over amorphous materials of all sorts, they were 1% high and 2% for 50 bond lengths, and 1% high and 13% for 53 coordination numbers. No formation energy or thermal conductivity was compared.", "properties": {"density": {"bar": "met", "least_change_taken_as_resolved": "12%"}, "Young's modulus": {"bar": "missed, with an error in a change of 21% (23% among films), against a bar of 11% and 64% for predicting no change", "least_change_taken_as_resolved": "26%"}, "refractive index": {"bar": "missed, with an error in a change of 4.1% among films, against a bar of 3.5% and 19% for predicting no change", "least_change_taken_as_resolved": "7%"}, "dielectric constant κ": {"bar": "missed, with an error in a change of 37% (45% among films), against a bar of 15% and 90% for predicting no change", "least_change_taken_as_resolved": "57%"}, "Tauc gap": {"bar": "missed, with an error in a change of 23%, against a bar of 9% and 39% for predicting no change", "least_change_taken_as_resolved": "26%"}, "mean bond length": {"bar": "missed, with an error in a change of 2.7% among films, against a bar of 2% and 22% for predicting no change", "least_change_taken_as_resolved": "4%"}, "mean coordination number": {"bar": "missed, with an error in a change of 13% (15% among films), against a bar of 10% and 69% for predicting no change", "least_change_taken_as_resolved": "17%"}}}, "known_limit": "In the comparison with measurements, five of nine films with much La or Zr had a calculated κ of 1.6 to 1.8 times the measured one, though two of LaLuO₃ had a third too little. So a rise in κ that comes from adding either may not be real.", "density_g_per_cm3": {"mean": 6.1, "standard_error": 0.046, "cells": 6}, "youngs_modulus_gpa": {"mean": 122.549, "standard_error": 6.134, "cells": 5}, "refractive_index": {"mean": 2.196, "standard_error": 0.014, "cells": 4}, "static_dielectric_constant": {"mean": 23.683, "standard_error": 1.26, "cells": 4}, "tauc_gap_ev": {"mean": 4.45, "standard_error": 0.046, "cells": 4}, "mean_coordination": {"mean": 6.368, "standard_error": 0.068, "cells": 6}, "mean_bond_length_angstrom": {"mean": 2.1, "standard_error": 0.004, "cells": 6}, "formation_energy_ev_per_atom": {"mean": -3.493, "standard_error": 0.008, "cells": 6}, "reuss_lower_bound_on_youngs_modulus_gpa": 98.878, "neighbours": {"Hf": {"O": {"number": 6.5, "median_distance_angstrom": 2.105}}, "Nb": {"O": {"number": 5.842, "median_distance_angstrom": 1.992}}, "O": {"Hf": {"number": 0.586, "median_distance_angstrom": 2.105}, "Nb": {"number": 0.556, "median_distance_angstrom": 1.992}, "Zr": {"number": 1.89, "median_distance_angstrom": 2.13}}, "Zr": {"O": {"number": 6.5, "median_distance_angstrom": 2.13}}}, "spectrum": {"note": "Near and below the gap it includes the defect states that so fast a quench leaves.", "photon_energy_ev": [3.4, 3.9, 4.4, 4.9, 5.4, 5.9, 6.4, 6.9, 7.4], "epsilon_2": [0.0, 0.0, 0.019, 0.339, 1.116, 2.361, 3.632, 5.015, 5.568]}, "notes_on_the_results": {"remarks": ["Cell 4 gave no elastic constants. They came out unstable, which this method's noise can cause.", "HSE06's highest filled and lowest empty levels at Γ, which may be a defect's, lie 4.31, 4.34, 4.51, 4.64 eV apart in the cells. It puts the six levels on each side of the gap 1.11 eV further apart, on average, than r²SCAN does.", "Tauc's line is fitted to the cells' mean r²SCAN spectrum of independent electrons, raised by that much, where α is 30,000 to 200,000 cm⁻¹. α first reaches 10,000 cm⁻¹ at 4.70 eV and 100,000 cm⁻¹ at 5.35 eV.", "The cells' own indices are 2.226, 2.212, 2.180, 2.167, and those cells' mean density is 6.111 g/cm³."]}, "run_times": ["melt and quench on the learned potential PET-MAD-S 1.6 (with VASP's single points, to correct its pressure), 6 runs (96 to 103 atoms): 9,062 to 9,975 s each on 4 vCPUs (AMD EPYC).", "r²SCAN+rVV10 relaxation in VASP, 6 runs (96 to 103 atoms): 265 to 655 s each on 16 vCPUs (AMD EPYC, Intel Xeon).", "r²SCAN response to a field in VASP, 4 runs (96 to 99 atoms): 1,309 to 3,157 s each on 16 vCPUs (AMD EPYC, Intel Xeon).", "r²SCAN+rVV10 force constants in VASP, 4 runs (96 to 99 atoms): 535 to 804 s each on 16 vCPUs (AMD EPYC, Intel Xeon).", "r²SCAN+rVV10 elastic constants in VASP, 5 runs (96 to 103 atoms): 734 to 1,347 s each on 16 vCPUs (AMD EPYC, Intel Xeon).", "HSE06 levels in VASP, 4 runs (96 to 99 atoms): 170 to 350 s each on 16 vCPUs (Intel Xeon).", "r²SCAN optical spectrum in VASP, 4 runs (96 to 99 atoms): 591 to 814 s each on 16 vCPUs (Intel Xeon).", "r²SCAN+rVV10 elastic constants in VASP, with no result: 1,836 s on 16 vCPUs (AMD EPYC)."]}